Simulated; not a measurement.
{"material": "amorphous SiO₂/largely crystalline HfO₂ with an oxide layer of 50% Mg and 50% Ti", "family": "dipole layers between amorphous silica and largely crystalline hafnia", "design": {"dopant": "Mg", "codopant": "Ti", "share": 50}, "added_cations_1e14_per_cm2": {"Mg": 3.63, "Ti": 3.63}, "method": "Learned potentials made this structure. NEP89 quenched the two films, and PET-MAD relaxed them, and then, with every mass set to 25 u, melted the middle of the stack at 5000 K, held it at 3200 K for 4.5 ps, cooled it to 1400 K in 9 ps and then to 100 K, and relaxed it. r²SCAN at 500 eV (PAW, Γ point, dipole correction) then relaxed it for up to 12 steps, towards 0.12 eV/Å. Atoms tagged 0 stayed where the potentials put them, and those tagged 2 moved as one body. The undoped stacks' and crystalline oxides' values were calculated beforehand in the DFT code, with the same PAW files. A threshold shift is the vacuum step of a blank, which is the same stack with a layer of HfO₂, less this stack's.", "check_against_measurements": "This method missed its check: for six elements, differences between mean shifts were 0.32 V off, where 0.25 was allowed and predicting no change gives 0.44. That supports a large change's direction, and not its size. The other quantities are unchecked. Measured with Ti alone, in other stacks: about +0.25 V for 1 nm of its oxide (Maeng et al., Applied Physics Letters 96, 082905, 2010).", "limits": "There is no silicon channel, gate metal or fixed charge, and the layer was put at the interface by hand. The potentials have no explicit long-range electrostatics. PET-MAD's energies favour large dipoles more than r²SCAN's do, so it probably exaggerates differences between layers. The slab's free faces can set its gap. The melt's height is fixed by an assumed volume for each oxide, which the added thickness mostly repeats.", "note": "This is one small glass. Its step scatters from glass to glass by 0.6 to 1.2 V, depending on the layer, so only the mean of many is a prediction. A state's shares are as the DFT code divides it among the atoms, and another division would give other shares.", "zero_of_the_shifts": "The blank only adds HfO₂ to HfO₂, which should shift nothing, yet its vacuum step lies 0.26 ± 0.05 V from that of the stack with no layer, for an unknown cause. So the zero of these shifts is unsure by about that much, and those from the blank were mostly more negative than the measured ones. This layer's mean shift is negative from the blank and positive from the stack with no layer, so the calculation doesn't show which way it moves a threshold.", "threshold_shift_of_all_cells_V": {"mean": -0.203, "standard_error": 0.084, "cells": 128, "mean_from_the_stack_with_no_layer": 0.062}, "r2SCAN": {"vacuum_step_hafnia_less_silica_eV": -1.659, "slab_gap_eV": 3.266, "highest_filled_state_shares": {"O": 0.96, "Si": 0.0, "Hf": 0.04, "Mg": 0.0, "Ti": 0.0}, "lowest_empty_state_shares": {"O": 0.19, "Si": 0.0, "Hf": 0.04, "Mg": 0.01, "Ti": 0.76}, "threshold_shift_V": 0.568, "largest_force_left_eV_per_angstrom": 0.105, "dopants": {"Mg": {"effective_coordination_number": 4.07, "oxygen_bond_angstrom": 2.025, "share_of_its_oxygens_on_Si": 0.31, "share_of_its_oxygens_on_Hf": 0.46}, "Ti": {"effective_coordination_number": 3.92, "oxygen_bond_angstrom": 1.847, "share_of_its_oxygens_on_Si": 0.18, "share_of_its_oxygens_on_Hf": 0.59}}, "Si_O_Si_bridges": 44, "oxygens_on_one_Si": 8, "O_O_bonds": 0}, "structure_from_the_learned_potentials": {"cell_angstrom": [10.5, 10.5, 29.0], "elements": "O O O Si O O Si Si O O O O O O Si O O Si Si O O O Si O O Si Si Si Si O O O Si Si O O O O O O O O O Si O Si O O O O O O Si Si Si O Si O Si O Si O O Si O Si Si O O O O O O O Hf Hf O O O Hf O O O Hf O Hf Hf O O O O Hf O Hf O O Hf O Hf O Hf O O Hf O Hf O O O O O O Hf O O O O Hf Hf Hf O O O O O Hf O Hf O O O Hf Hf Hf O O Hf O Hf O O O O O Mg O O Mg Ti O O O Ti O O O O Mg O Ti Mg Ti O O", "tags": "01010100010011000111100111110000001010000111001100110011100000001111001121211112211112222111111121111222212212222111221122211112121121122122112111111111111111111111", "positions_angstrom": [[1.491, 1.993, 9.013], [3.346, 2.783, 10.793], [9.067, 2.102, 5.507], [4.753, 9.566, 11.775], [9.126, 8.83, 7.664], [3.507, 8.852, 12.546], [10.117, 4.784, 8.388], [3.852, 3.66, 6.676], [1.049, 8.034, 7.731], [4.914, 8.792, 10.35], [8.272, 7.332, 5.664], [5.706, 0.946, 8.234], [7.141, 2.198, 9.944], [0.582, 10.041, 9.2], [5.2, 6.271, 7.29], [8.322, 10.027, 5.469], [3.523, 3.583, 8.236], [1.755, 0.524, 9.645], [2.398, 7.76, 11.991], [0.043, 4.16, 12.741], [8.835, 9.036, 12.002], [2.605, 4.09, 5.764], [10.39, 8.672, 8.667], [1.875, 0.586, 11.27], [9.369, 6.353, 11.939], [7.31, 2.572, 11.518], [7.631, 10.052, 11.665], [9.624, 4.778, 11.558], [1.323, 4.971, 6.138], [8.034, 4.657, 5.861], [4.728, 7.453, 6.284], [4.507, 6.543, 8.738], [7.152, 0.854, 8.985], [3.943, 8.838, 6.58], [2.662, 7.566, 10.381], [4.949, 4.838, 6.586], [10.152, 4.729, 10.004], [9.481, 3.463, 7.685], [6.614, 1.457, 5.788], [8.233, 0.871, 7.766], [0.058, 4.29, 5.398], [7.452, 10.149, 10.034], [2.718, 2.11, 13.338], [3.916, 7.917, 9.407], [1.112, 4.947, 7.766], [1.286, 8.006, 6.119], [8.263, 3.875, 11.595], [3.36, 0.734, 9.161], [4.82, 10.1, 6.154], [6.773, 6.34, 7.552], [6.067, 2.956, 12.511], [9.944, 7.821, 9.935], [9.26, 3.594, 6.067], [5.319, 1.043, 6.644], [3.061, 2.407, 9.239], [8.516, 7.341, 14.955], [3.056, 1.58, 11.909], [9.29, 6.03, 7.749], [9.034, 8.709, 6.04], [0.013, 8.662, 5.39], [8.076, 6.075, 6.668], [2.578, 8.879, 5.73], [1.52, 6.485, 5.641], [8.101, 0.973, 6.143], [6.27, 9.528, 12.409], [6.9, 7.11, 14.78], [9.867, 7.85, 11.553], [2.641, 6.433, 12.851], [3.565, 8.89, 8.159], [4.25, 2.17, 6.248], [4.457, 0.663, 11.871], [7.784, 1.118, 12.219], [6.886, 5.345, 22.903], [0.336, 1.808, 20.82], [4.174, 5.582, 23.003], [4.375, 9.27, 19.281], [1.434, 3.318, 15.629], [0.064, 10.131, 19.121], [9.089, 4.492, 15.622], [4.291, 1.679, 23.042], [8.198, 0.23, 23.045], [5.708, 0.274, 19.687], [4.907, 3.376, 19.737], [9.304, 8.54, 19.037], [0.882, 5.93, 15.142], [6.956, 7.272, 22.216], [1.392, 3.538, 21.434], [5.252, 7.295, 23.436], [10.472, 3.462, 23.022], [10.423, 7.957, 17.352], [6.382, 1.817, 17.363], [1.737, 3.731, 17.594], [0.266, 5.269, 17.891], [9.756, 6.375, 16.137], [8.351, 1.242, 20.613], [2.291, 0.282, 16.287], [9.548, 9.052, 22.838], [2.542, 6.576, 20.056], [4.052, 5.226, 19.288], [8.316, 6.487, 18.09], [9.529, 1.532, 18.948], [8.014, 8.03, 23.61], [8.301, 6.155, 21.072], [9.164, 5.082, 22.597], [5.681, 1.928, 21.61], [4.795, 1.842, 18.567], [2.705, 2.088, 21.961], [4.884, 5.369, 21.188], [3.052, 0.73, 19.129], [2.32, 4.994, 22.44], [2.969, 10.471, 23.202], [8.473, 8.985, 21.128], [6.376, 3.85, 21.455], [4.925, 7.384, 18.916], [3.219, 9.391, 20.94], [3.664, 2.914, 17.14], [10.247, 6.742, 23.082], [4.164, 8.908, 22.672], [6.397, 6.993, 17.568], [6.805, 10.289, 16.832], [4.621, 3.629, 23.517], [5.482, 10.489, 23.163], [8.009, 3.269, 22.501], [9.019, 3.274, 18.039], [0.049, 7.177, 19.817], [9.069, 5.079, 19.311], [5.589, 5.173, 18.005], [9.375, 1.774, 22.379], [9.556, 2.215, 14.826], [0.196, 0.324, 22.99], [2.828, 5.571, 17.587], [8.141, 2.589, 16.198], [6.818, 0.089, 21.537], [1.565, 7.021, 18.329], [7.581, 3.991, 19.953], [2.867, 7.322, 22.898], [1.678, 0.192, 21.469], [6.3, 8.38, 15.778], [1.284, 6.799, 21.691], [5.789, 8.743, 21.269], [2.276, 3.898, 19.616], [10.418, 4.879, 20.917], [0.826, 8.768, 21.805], [7.326, 0.753, 15.082], [5.108, 4.308, 16.301], [3.237, 7.689, 15.416], [4.665, 0.808, 14.846], [3.802, 9.534, 15.723], [2.759, 6.188, 14.672], [6.511, 5.913, 15.866], [0.837, 8.205, 12.151], [4.061, 4.89, 14.749], [6.046, 1.584, 14.081], [7.447, 8.861, 18.198], [8.641, 0.72, 17.367], [4.863, 10.011, 17.385], [6.392, 3.182, 15.076], [5.686, 4.731, 13.553], [0.874, 1.896, 18.08], [10.48, 3.707, 14.551], [2.897, 1.948, 15.227], [1.747, 0.139, 17.957], [2.476, 8.843, 18.28], [6.322, 6.588, 13.409]]}, "structure_after_r2SCAN": {"cell_angstrom": [10.5, 10.5, 29.0], "elements": "O O O Si O O Si Si O O O O O O Si O O Si Si O O O Si O O Si Si Si Si O O O Si Si O O O O O O O O O Si O Si O O O O O O Si Si Si O Si O Si O Si O O Si O Si Si O O O O O O O Hf Hf O O O Hf O O O Hf O Hf Hf O O O O Hf O Hf O O Hf O Hf O Hf O O Hf O Hf O O O O O O Hf O O O O Hf Hf Hf O O O O O Hf O Hf O O O Hf Hf Hf O O Hf O Hf O O O O O Mg O O Mg Ti O O O Ti O O O O Mg O Ti Mg Ti O O", "tags": "01010100010011000111100111110000001010000111001100110011100000001111001121211112211112222111111121111222212212222111221122211112121121122122112111111111111111111111", "positions_angstrom": [[1.491, 1.993, 9.013], [3.395, 2.691, 10.748], [9.067, 2.102, 5.507], [4.833, 9.479, 11.744], [9.126, 8.83, 7.664], [3.614, 8.768, 12.573], [10.117, 4.784, 8.388], [3.852, 3.66, 6.676], [1.049, 8.034, 7.731], [4.992, 8.698, 10.335], [8.272, 7.332, 5.664], [5.706, 0.946, 8.234], [7.236, 2.193, 9.916], [0.535, 10.076, 9.125], [5.2, 6.271, 7.29], [8.322, 10.027, 5.469], [3.523, 3.583, 8.236], [1.768, 0.49, 9.534], [2.492, 7.682, 11.983], [0.256, 3.937, 12.555], [8.905, 8.927, 11.98], [2.605, 4.09, 5.764], [10.39, 8.672, 8.667], [1.958, 0.432, 11.144], [9.529, 6.241, 11.945], [7.433, 2.496, 11.486], [7.726, 9.954, 11.606], [9.746, 4.671, 11.546], [1.323, 4.971, 6.138], [8.034, 4.657, 5.861], [4.728, 7.453, 6.284], [4.507, 6.543, 8.738], [7.152, 0.854, 8.985], [3.943, 8.838, 6.58], [2.668, 7.626, 10.359], [4.949, 4.838, 6.586], [10.169, 4.671, 9.98], [9.481, 3.463, 7.685], [6.614, 1.457, 5.788], [8.233, 0.871, 7.766], [0.058, 4.29, 5.398], [7.473, 10.113, 9.999], [2.699, 1.882, 13.233], [3.931, 7.912, 9.389], [1.112, 4.947, 7.766], [1.286, 8.006, 6.119], [8.351, 3.808, 11.666], [3.348, 0.727, 8.988], [4.82, 10.1, 6.154], [6.773, 6.34, 7.552], [6.157, 2.771, 12.438], [10.043, 7.795, 9.951], [9.26, 3.594, 6.067], [5.319, 1.043, 6.644], [3.062, 2.384, 9.193], [8.855, 6.888, 14.71], [3.114, 1.438, 11.795], [9.29, 6.03, 7.749], [9.034, 8.709, 6.04], [0.013, 8.662, 5.39], [8.076, 6.075, 6.668], [2.578, 8.879, 5.73], [1.52, 6.485, 5.641], [8.101, 0.973, 6.143], [6.354, 9.494, 12.384], [7.239, 6.782, 14.46], [9.978, 7.752, 11.568], [2.855, 6.287, 12.675], [3.565, 8.89, 8.159], [4.25, 2.17, 6.248], [4.52, 0.559, 11.701], [7.917, 1.02, 12.158], [7.316, 4.773, 22.592], [0.764, 1.242, 20.514], [4.604, 5.01, 22.692], [4.781, 8.726, 18.969], [1.719, 2.841, 15.449], [0.465, 9.576, 18.824], [9.465, 3.971, 15.36], [4.721, 1.108, 22.731], [8.628, -0.341, 22.734], [6.121, -0.284, 19.379], [5.335, 2.833, 19.414], [9.714, 7.992, 18.74], [1.243, 5.485, 14.914], [7.386, 6.701, 21.905], [1.822, 2.966, 21.122], [5.683, 6.723, 23.124], [10.902, 2.89, 22.711], [10.816, 7.421, 17.06], [6.815, 1.294, 17.147], [2.096, 3.209, 17.359], [0.671, 4.746, 17.608], [10.089, 5.87, 15.864], [8.778, 0.668, 20.308], [2.645, -0.244, 15.996], [9.979, 8.481, 22.527], [2.96, 6.025, 19.735], [4.486, 4.682, 18.975], [8.701, 5.897, 17.733], [9.952, 0.984, 18.656], [8.445, 7.459, 23.298], [8.731, 5.583, 20.76], [9.594, 4.51, 22.285], [6.111, 1.357, 21.298], [5.177, 1.294, 18.261], [3.135, 1.517, 21.649], [5.314, 4.797, 20.877], [3.444, 0.168, 18.869], [2.75, 4.423, 22.128], [3.399, 9.899, 22.891], [8.903, 8.414, 20.816], [6.806, 3.279, 21.143], [5.336, 6.844, 18.568], [3.648, 8.819, 20.635], [4.032, 2.383, 16.847], [10.678, 6.17, 22.771], [4.594, 8.337, 22.361], [6.792, 6.449, 17.22], [7.218, 9.791, 16.596], [5.052, 3.058, 23.206], [5.912, 9.918, 22.851], [8.439, 2.697, 22.19], [9.484, 2.735, 17.764], [0.448, 6.615, 19.508], [9.489, 4.547, 19.008], [6.008, 4.634, 17.648], [9.806, 1.202, 22.068], [9.89, 1.707, 14.507], [0.626, -0.247, 22.678], [3.241, 5.022, 17.288], [8.529, 2.081, 15.95], [7.248, -0.483, 21.225], [1.979, 6.481, 18.01], [8.001, 3.439, 19.641], [3.297, 6.751, 22.587], [2.108, -0.379, 21.158], [6.652, 7.994, 15.483], [1.714, 6.228, 21.38], [6.219, 8.172, 20.958], [2.718, 3.36, 19.338], [10.842, 4.301, 20.602], [1.256, 8.197, 21.494], [7.624, 0.293, 14.843], [5.373, 3.825, 15.985], [3.574, 7.241, 15.284], [4.923, 0.468, 14.562], [4.194, 9.094, 15.404], [3.059, 5.806, 14.445], [6.775, 5.501, 15.428], [0.93, 8.086, 12.227], [4.346, 4.497, 14.448], [6.356, 1.235, 13.898], [7.851, 8.292, 17.897], [9.072, 0.187, 17.066], [5.237, 9.563, 17.091], [6.775, 2.73, 14.949], [5.956, 4.588, 13.313], [1.302, 1.343, 17.824], [10.839, 3.18, 14.276], [3.176, 1.471, 15.03], [2.144, -0.413, 17.671], [2.871, 8.308, 18.006], [6.619, 6.42, 13.056]]}, "run_times": ["melt and quench of 2 cells with the learned potential PET-MAD, 64 runs (164 atoms): 3,174 to 5,339 s each on 4 vCPUs (AMD EPYC, Intel Xeon).", "r²SCAN relaxation, 128 runs (164 atoms): 105 to 850 s each on 16 vCPUs (AMD EPYC, Intel Xeon).", "HSE06 single point, 4 runs (164 atoms): 424 to 1,184 s each on 16 vCPUs (AMD EPYC, Intel Xeon)."]}